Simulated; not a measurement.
{"formula": "Mg6In5Ga", "space_group": "Cmmm", "property": "Bader charges", "method": {"name": "r²SCAN, with Bader's analysis of the density", "program": "our DFT code", "known_error": "In our tests on over 100 crystals, our DFT code's and VASP's mean charges of an element differed by 0.01 e in the median, and by about 0.3 e at most, in perchlorates, where our DFT code's match a calculation with all the electrons."}, "notes": ["Sites are numbered by element in the order of the structure's list, and are given only where an element's atoms differ by 0.05 e or more.", "A Bader charge is not an oxidation state: in a salt it's usually smaller, and in an alloy it also counts how the atoms share the space.", "Our own script averages the atoms' charges, and gives any maximum of the density on a bond between two like atoms of a non-metal or metalloid to those atoms.", "Electrons between the atoms, as in an electride, count as an atom's unless the density has a maximum there."], "values": {"mean_charges_e": {"Mg": 1.45, "In": -1.45, "Ga": -1.42}, "charges_of_unlike_sites_e": {"In1": -1.44, "In2": -1.34, "In3": -1.57}, "mean_basin_volumes_Å3": {"Mg": 7.9, "In": 36.9, "Ga": 32.2}}, "structure": {"cell": {"a": 4.517, "b": 13.541, "c": 8.629}, "sites": [["Mg", "4k", 0, 0, 0.2589], ["Mg", "8n", 0, 0.3364, 0.2558], ["In", "2b", 0.5, 0, 0], ["In", "4i", 0, 0.1668, 0], ["In", "4j", 0, 0.1646, 0.5], ["Ga", "2c", 0.5, 0, 0.5]], "relaxed_in": "r²SCAN", "starting_structure": "a calculated one from the Alexandria database"}, "ground_state": {"method": "r²SCAN", "program": "our DFT code", "energy_above_hull_meV_per_atom": 14, "magnetic_order": "none"}, "run_times": {"this_property": ["Our DFT code, r²SCAN single point with Bader charges (12 atoms, 324 k-points): 39 s on 4 vCPUs (AMD EPYC)."]}}